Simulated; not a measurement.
{"formula": "AgC2O2", "space_group": "P2_1/c", "property": "Bader charges", "method": {"name": "r²SCAN+rVV10, with Bader's analysis of the density", "program": "our DFT code", "known_error": "In our tests on over 100 crystals, our DFT code's and VASP's mean charges of an element differed by 0.01 e in the median, and by about 0.3 e at most, in perchlorates, where our DFT code's match a calculation with all the electrons."}, "notes": ["A Bader charge is not an oxidation state: in a salt it's usually smaller, and in an alloy it also counts how the atoms share the space.", "Our own script averages the atoms' charges, and gives any maximum of the density on a bond between two like atoms of a non-metal or metalloid to those atoms.", "The remaining notes are on the crystal's structure and ground state.", "r²SCAN+rVV10 puts Cu's and Ag's filled d levels too high, so such a compound's gap is typically 0.8 to 1.5 eV too narrow, and can close."], "caution": "The crystal's structure or ground state is in some doubt; see the notes after the results.", "structure": {"cell": {"a": 3.283, "b": 6.534, "c": 11.193, "beta": 79.29}, "sites": [["Ag", "4e", 0.387, 0.0198, 0.3356], ["C", "4e", 0.0158, 0.5457, 0.5875], ["C", "4e", 0.1143, 0.1426, 0.0172], ["O", "4e", 0.0271, 0.6148, 0.6916], ["O", "4e", 0.2539, 0.1824, 0.53]], "relaxed_in": "r²SCAN+rVV10", "starting_structure": "a calculated one from the Materials Cloud three-dimensional crystals database, as copied in the data set Massive Atomic Diversity"}, "values": {"mean_charges_e": {"Ag": 0.73, "C": 0.86, "O": -1.23}, "mean_basin_volumes_Å3": {"Ag": 19.1, "C": 6.7, "O": 13.3}}, "ground_state": {"method": "r²SCAN+rVV10", "program": "our DFT code", "energy_above_hull_meV_per_atom": 432, "magnetic_order": "none"}, "notes_on_the_results": {"notes": ["The remaining notes are on the crystal's structure and ground state.", "The crystal's relaxation moved far from the starting structure.", "The crystal's strongest bonds, judged by their lengths, formed layers before its relaxation, and now form a three-dimensional network.", "Another structure of this formula, one from the Materials Project in space group C2/c, lies 8 meV per atom below the crystal."]}, "run_times": {"this_property": ["Our DFT code, r²SCAN+rVV10 single point with Bader charges (20 atoms, 180 k-points): 17 s on 16 vCPUs (AMD EPYC)."]}}